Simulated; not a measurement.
{"formula": "Sr3(BO3)P", "space_group": "P6_3/mmc", "property": "orbital make-up of the electronic states", "method": {"name": "r²SCAN, with Löwdin's projections of the states", "program": "our DFT code", "known_error": "In our tests on 61 crystals, our DFT code and VASP agreed within 0.05 eV on a centre and 1 point on a share nine times in ten, but another choice of orbitals often changes a share by 10 to 60% of itself, and typically moves a centre by 0.1 eV, or by 0.3 for an early metal's d and 0.7 for a metal's p."}, "notes": ["Our DFT code projects the states on free atoms' orbitals, made orthogonal by Löwdin's method, and our own script averages over energy, so counts and shares are approximate.", "A shell's centre is the mean energy of the middle 80% of its filled states, over all its element's atoms, and its marks are the means around their 10% and 90% points. Its count includes its share of the bonds, so a formally empty shell has one too.", "What a shell has below the lowest energy that is counted, as in the 2s bands of N, O and F, is left out, so its count can be short.", "Energies are from the valence-band top, and states are counted down to −12 eV. A shell may have gaps between its marks, so its centre is a mean and needn't be a level. Weight in a distant band can pull a mark far out, and the centre too.", "The shares of the highest filled and the lowest empty state are means over any states that are degenerate with them. Those within 0.3 eV can differ, since a flatter band nearby can outweigh that state.", "The rest of the states lies in shells that aren't named, such as most elements' outer s, or in no orbital, as between the atoms. At the lowest empty state it is so large that the named shells are a poor description. Most metals' empty p shells aren't projected on, so their neighbours' counts and shares take in part of that weight.", "The empty d shell of Sr is projected on for the shares, and not for the counts.", "The d shell of Sr is wide enough to take in part of the neighbours' states, so its weight in the filled states can be too high.", "The remaining notes are on the crystal's structure and ground state.", "The gap in r²SCAN is typically 20 to 30% too narrow, by our tests."], "values": {"filled_shells": {"B 2p": {"electrons_per_atom": 1.0, "centre_eV": -5.7, "lower_mark_eV": -6.3, "upper_mark_eV": -5.5}, "P 3p": {"electrons_per_atom": 4.9, "centre_eV": -0.56, "lower_mark_eV": -1.0, "upper_mark_eV": -0.2}, "O 2p": {"electrons_per_atom": 5.1, "centre_eV": -4.14, "lower_mark_eV": -6.7, "upper_mark_eV": -2.5}}, "shares_within_0.3_eV_of_the_valence_band_top_percent": {"P 3p": 78, "Sr 4d": 16, "O 2p": 2, "the rest": 5}, "shares_within_0.3_eV_of_the_conduction_band_bottom_percent": {"Sr 4d": 73, "O 2p": 4, "B 2p": 1, "P 3p": 1, "the rest": 22}, "shares_of_the_highest_filled_state_percent": {"P 3p": 85, "Sr 4d": 11, "the rest": 4}, "shares_of_the_lowest_empty_state_percent": {"the rest": 100}}, "structure": {"cell": {"a": 5.262, "c": 12.742}, "sites": [["Sr", "2b", 0, 0, 0.25], ["Sr", "4f", "1/3", "2/3", 0.6009], ["B", "2c", "1/3", "2/3", 0.25], ["P", "2a", 0, 0, 0], ["O", "6h", 0.4845, 0.969, 0.25]], "relaxed_in": "r²SCAN", "starting_structure": "a measured one from the Crystallography Open Database"}, "ground_state": {"method": "r²SCAN", "program": "our DFT code", "energy_above_hull_meV_per_atom": 0, "magnetic_order": "none"}, "run_times": {"this_property": ["Our DFT code, r²SCAN single point with density of states, 2 runs (16 atoms, 108 k-points, 720-point k-mesh for the density of states): 10 to 14 s each on 16 vCPUs (AMD EPYC).", "Of these, the runs added for the analysis of the shells used 3.7 vCPU-minutes.", "Of these, the runs added for the analysis of the band edges used 2.7 vCPU-minutes."]}}